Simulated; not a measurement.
{"formula": "Cs2AgYBr6", "space_group": "Fm-3m", "property": "effective masses", "method": {"name": "r²SCAN+rVV10 without spin–orbit coupling or phonons, as the bare bands' conductivity masses, averaged over each edge's carriers at 300 K", "program": "The DFT code and BoltzTraP2 26.3.1", "known_error": "In our tests against HSE06 with spin–orbit coupling, r²SCAN's mean masses were 8% off for the electrons of 12 semiconductors and 13% off for the holes of nine, which were mostly too light."}, "notes": ["The distance to the next band is the least at one k-point, among the states within 0.1 eV of the edge.", "Spin–orbit coupling splits a degenerate valence top, and in our tests on nine cubic crystals made the holes' density-of-states mass 1.8 times lighter.", "The remaining notes are on the crystal's structure and ground state.", "r²SCAN+rVV10 puts Cu's and Ag's filled d levels too high, so such a compound's gap is typically 1 to 2 eV too narrow, and can close."], "caution": "Some of these results are doubtful; see the notes after them.", "values": {"electron_mass_mₑ": 0.45, "electron_density_of_states_mass_mₑ": 1.0, "effective_density_of_conduction_states_at_300_K_per_cm3": 2.6e+19, "conduction_bottom_at": "X", "distance_to_the_next_conduction_band_eV": 0.12, "hole_mass_mₑ": 0.88, "hole_density_of_states_mass_mₑ": 7.1, "effective_density_of_valence_states_at_300_K_per_cm3": 4.7e+20, "valence_top_at": "L", "distance_to_the_next_valence_band_eV": 0.0}, "structure": {"cell": {"a": 11.155}, "sites": [["Cs", "8c", 0.25, 0.25, 0.25], ["Ag", "4a", 0, 0, 0], ["Y", "4b", 0.5, 0.5, 0.5], ["Br", "24e", 0.2518, 0, 0]], "relaxed_in": "r²SCAN+rVV10", "starting_structure": "a calculated one from the Materials Project"}, "ground_state": {"method": "r²SCAN+rVV10", "program": "dft", "energy_above_hull_meV_per_atom": 0, "magnetic_order": "none"}, "notes_on_the_results": {"notes": ["Two bands meet at the valence top, to within 5 meV.", "HSE06 puts the conduction bottom at Γ, so the electrons' masses may differ from these."]}, "run_times": {"this_property": ["r²SCAN+rVV10 single point with band energies, 2 runs (10 atoms, 3×3×3 k-mesh): 9 s (bands at 1 k-point) and 13 s (bands at 16 k-points) on 4 vCPUs (Intel Xeon).", "r²SCAN+rVV10 single point with band energies, 5 runs (10 atoms, 3×3×3 k-mesh): from 5 s (bands at 117 k-points) to 28 s (bands at 320 k-points) on 16 vCPUs (Intel Xeon), summing to 83 s.", "BoltzTraP2, band interpolation and Boltzmann transport (10 atoms, 6 bands, 433 irreducible k-points): 12 s on 4 vCPUs (AMD EPYC).", "Together these used 24 vCPU-minutes."]}}